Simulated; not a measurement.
{"material": "LaAl₀.₂₅In₀.₇₅O₃/CaHfO₃ on CaHfO₃(001)", "family": "junctions of perovskite oxides", "design": {"substrate": "CaHfO3", "face": "001", "first": "LaAl0.25In0.75O3", "second": "CaHfO3"}, "junction": "LaAl₀.₂₅In₀.₇₅O₃/CaHfO₃ on CaHfO₃(001)", "structure": "perovskite", "substrate": "CaHfO₃", "face": "(001)", "method": {"program": "dft", "version": "0.2.0 for most permittivities and relaxations of superlattices", "settings": "PAW at 520 eV. Each layer is relaxed in r²SCAN as a strained bulk crystal. Its band edges are those of a dielectric-dependent hybrid, which is PBE0 with its share of exact exchange set once to the inverse of the layer's electronic permittivity in r²SCAN. r²SCAN adds the shifts from a finer k-mesh and from spin–orbit coupling. The potentials at the atoms of an r²SCAN superlattice line up the two layers, whose middles are held while the interfaces relax, and the barriers are the mean of its two interfaces'."}, "check_against_measurements": {"summary": "The barrier for holes was compared with five measured junctions (Schafranek et al., 2011; Treske et al., 2015; Baniecki et al., 2017; Kim et al., 2019; Hoffmann et al., 2026), which are too few for a verdict. Two of the five are photoemission values that their authors think 0.3 and 0.4 eV too small, and two more junctions were left out since laboratories disagree. Its mean error was 0.58 eV in a value, more than the measured values' mean size of 0.34 eV, and 0.43 eV in a change between two junctions, which beats predicting no change (0.73 eV) only through one of the five. Two barriers calculated as 1.1 eV were measured as 0.16 and 0.30 eV, and one calculated as −0.54 eV as 0.15 eV. HSE06, which hadn't been chosen beforehand, did better on the same five, with 0.37 eV in a value and 0.16 eV in a change. The barrier for electrons did worse than predicting no change, with a mean error of 1.2 eV on six junctions, whose values were derived from valence offsets and gaps, or from tunnelling fits that their authors call underestimates (Kim et al., 2017 and 2019; Cho et al., 2021). Alloys and the gaps are unchecked.", "properties": {"barrier for holes": {"bar": "missed, with too few cases, an error in a change of 0.43 eV, against a bar of 0.35 and 0.73 for predicting no change, and an error in a value of 0.58 eV, against a bar of 0.17", "least_change_taken_as_resolved": "0.75 eV"}}, "failed": {"barrier for electrons": "an error in a change of 0.83 eV, against a bar of 0.13 and 0.27 for predicting no change"}}, "warnings": "An alloy is one small ordered cell, the interfaces are undoped, and the atoms don't vibrate. Whether a layer could be grown, or would relax its strain, separate or take another structure, is untested. Each bulk layer keeps a centre of inversion, so a ferroelectric is calculated unpolarised. The superlattice's free planes can polarise. In five junctions with a titanate, barring their moves in the plane changed the r²SCAN line-up by up to 0.05 eV. Relaxed in the DFT code's r²SCAN, eleven alloys' lattice constants lay from 0.1% below to 0.8% above the interpolated ones, so an alloy's strains can be out by that much. Two B cations in equal amounts are in rock-salt order, whose gap may be far from a random alloy's. The layers share an AO plane at one interface and a BO₂ plane at the other, and the barriers are the mean of the two. Those planes leave no charge even where the cations' valences differ, so any electron gas is left out.", "definitions": "The barrier for electrons is the second layer's conduction edge less the first's, and that for holes is the first's valence edge less the second's. Of the four methods, the last is the result, and the only one that the check against measurements speaks of. The substrate only sets the lattice in the plane. Strain is positive under tension, against a lattice that in an alloy is interpolated linearly between calculated ones.", "barriers_from_the_first_layer_into_the_second_eV": {"r²SCAN": {"electrons": 0.353, "holes": 0.632}, "HSE06": {"electrons": 0.558, "holes": 0.681}, "dielectric-dependent hybrid": {"electrons": 0.646, "holes": 0.787}, "that hybrid with spin–orbit coupling": {"electrons": 0.613, "holes": 0.754}}, "calculated_alignment": "straddling (type I)", "layers": [{"material": "LaAl₀.₂₅In₀.₇₅O₃", "is_an_ordered_model_of_an_alloy": true, "strains_along_the_cell_vectors_in_the_plane_percent": [-1.38, -1.38], "principal_strains_in_the_plane_percent": [-1.38, -1.38], "strain_along_the_growth_percent": 2.17, "mean_bonds_A": {"In–O": 2.146, "Al–O": 1.953}, "mean_B_O_B_angles_degrees": {"in the plane": 148.0, "across the plane": 149.7}, "electronic_permittivity_r2scan": 4.42, "share_of_exact_exchange": 0.226, "orbitals_of_the_edges_r2scan": {"valence": {"O 2p": 0.915, "In 4d": 0.066, "La 5d": 0.009, "La 4f": 0.007}, "conduction": {"O 2s": 0.256, "O 2p": 0.15, "In 5s": 0.313, "Al 3s": 0.025, "La 5s": 0.023, "La 6s": 0.207, "La 5d": 0.006, "La 4f": 0.02}}, "gap_eV": {"r²SCAN": 3.96, "HSE06": 4.821, "dielectric-dependent hybrid": 5.332, "that hybrid with spin–orbit coupling": 5.331}, "structure_before_relaxing_A": {"symbols": ["O", "O", "O", "O", "O", "O", "O", "O", "O", "O", "O", "O", "In", "In", "In", "Al", "La", "La", "La", "La"], "cell": [[5.641, 0.0, 0.0], [0.0, 5.641, 0.0], [0.0, 0.0, 8.156781]], "positions": [[1.269225, 1.551275, -0.203927], [4.089725, 1.269225, 0.203927], [1.551275, 4.371775, -0.203927], [4.371775, 4.089725, 0.203927], [0.282039, 0.0, 2.039195], [2.538461, 2.8205, 2.039195], [1.269225, 1.551275, 4.282318], [4.089725, 1.269225, 3.874463], [1.551275, 4.371775, 4.282318], [4.371775, 4.089725, 3.874463], [-0.282039, 0.0, 6.117586], [3.102539, 2.8205, 6.117586], [0.0, 0.0, 0.0], [2.8205, 2.8205, 0.0], [0.0, 0.0, 4.07839], [2.8205, 2.8205, 4.07839], [2.8205, 0.0, 2.039195], [0.0, 2.8205, 2.039195], [2.8205, 0.0, 6.117586], [0.0, 2.8205, 6.117586]]}, "structure_after_relaxing_A": {"symbols": ["O", "O", "O", "O", "O", "O", "O", "O", "O", "O", "O", "O", "In", "In", "In", "Al", "La", "La", "La", "La"], "cell": [[5.641, 0.0, 0.0], [0.0, 5.641, 0.0], [0.046418, -0.004371, 8.264874]], "positions": [[1.148607, 1.71748, 7.762275], [3.91395, 1.102515, 0.474581], [1.773468, 4.534114, 7.790293], [4.538811, 3.919149, 0.502598], [0.553118, 0.158728, 2.086965], [2.301402, 2.96834, 2.220143], [1.327868, 1.691553, 4.519093], [3.953934, 1.28148, 3.734358], [1.733485, 4.355149, 4.530516], [4.35955, 3.945075, 3.745781], [5.134301, -0.163099, 6.177909], [3.386016, 2.668288, 6.044731], [-0.0, 0.0, -0.0], [2.8205, 2.8205, -0.0], [0.023209, -0.002186, 4.132437], [2.843709, 2.818314, 4.132437], [2.896188, -0.2403, 2.14729], [-0.049595, 2.609583, 2.145867], [2.791231, 0.235929, 6.117584], [0.096013, 3.027046, 6.119007]]}}, {"material": "CaHfO₃", "is_an_ordered_model_of_an_alloy": false, "strains_along_the_cell_vectors_in_the_plane_percent": [0.0, 0.0], "principal_strains_in_the_plane_percent": [0.0, 0.0], "strain_along_the_growth_percent": -0.04, "mean_bonds_A": {"Hf–O": 2.082}, "mean_B_O_B_angles_degrees": {"in the plane": 147.2, "across the plane": 145.7}, "electronic_permittivity_r2scan": 4.09, "share_of_exact_exchange": 0.245, "orbitals_of_the_edges_r2scan": {"valence": {"O 2p": 0.982, "Hf 5p": 0.007, "Hf 4f": 0.009}, "conduction": {"O 2p": 0.034, "Hf 5d": 0.966}}, "gap_eV": {"r²SCAN": 4.946, "HSE06": 6.06, "dielectric-dependent hybrid": 6.765, "that hybrid with spin–orbit coupling": 6.698}, "structure_before_relaxing_A": {"symbols": ["O", "O", "O", "O", "O", "O", "O", "O", "O", "O", "O", "O", "Hf", "Hf", "Hf", "Hf", "Ca", "Ca", "Ca", "Ca"], "cell": [[5.641, 0.0, 0.0], [0.0, 5.641, 0.0], [0.0, 0.0, 7.977]], "positions": [[1.269225, 1.551275, -0.199439], [4.089725, 1.269225, 0.199439], [1.551275, 4.371775, -0.199439], [4.371775, 4.089725, 0.199439], [0.28203, 0.0, 1.99425], [2.53847, 2.8205, 1.99425], [1.269225, 1.551275, 4.187939], [4.089725, 1.269225, 3.789061], [1.551275, 4.371775, 4.187939], [4.371775, 4.089725, 3.789061], [-0.28203, 0.0, 5.98275], [3.10253, 2.8205, 5.98275], [0.0, 0.0, 0.0], [2.8205, 2.8205, 0.0], [0.0, 0.0, 3.9885], [2.8205, 2.8205, 3.9885], [2.8205, 0.0, 1.99425], [0.0, 2.8205, 1.99425], [2.8205, 0.0, 5.98275], [0.0, 2.8205, 5.98275]]}, "structure_after_relaxing_A": {"symbols": ["O", "O", "O", "O", "O", "O", "O", "O", "O", "O", "O", "O", "Hf", "Hf", "Hf", "Hf", "Ca", "Ca", "Ca", "Ca"], "cell": [[5.641, 0.0, 0.0], [0.0, 5.641, 0.0], [0.0, 0.0, 7.97383]], "positions": [[1.128593, 1.690148, 7.54097], [3.949093, 1.130352, 0.43286], [1.691907, 4.510648, 7.54097], [4.512407, 3.950852, 0.43286], [0.578822, 0.209228, 1.993457], [2.241678, 3.029728, 1.993457], [1.128593, 1.690148, 4.419775], [3.949093, 1.130352, 3.554055], [1.691907, 4.510648, 4.419775], [4.512407, 3.950852, 3.554055], [5.062178, -0.209228, 5.980372], [3.399322, 2.611272, 5.980372], [0.0, 0.0, -0.0], [2.8205, 2.8205, -0.0], [0.0, 0.0, 3.986915], [2.8205, 2.8205, 3.986915], [2.877977, -0.253502, 1.993457], [-0.057477, 2.566998, 1.993457], [2.763023, 0.253502, 5.980372], [0.057477, 3.074002, 5.980372]]}}], "superlattice": {"thicknesses_A": {"CaHfO₃": 21.9, "LaAl₀.₂₅In₀.₇₅O₃": 26.9}, "atoms_held": [1, 3, 6, 8, 11, 14, 17, 20, 23, 26, 29, 31, 34, 36, 39, 42, 45, 48, 51, 53, 56, 59, 63, 66, 70, 73, 76, 79, 82, 85, 89, 92, 95, 98, 102, 105, 108, 111, 115, 118], "structure_before_relaxing_A": {"symbols": ["O", "O", "O", "O", "O", "O", "O", "O", "O", "O", "O", "O", "O", "O", "O", "O", "O", "O", "O", "O", "O", "O", "O", "O", "O", "O", "O", "O", "O", "O", "O", "O", "O", "Hf", "Hf", "Hf", "Hf", "Hf", "Hf", "Hf", "Hf", "Hf", "Hf", "Hf", "Ca", "Ca", "Ca", "Ca", "Ca", "Ca", "Ca", "Ca", "Ca", "Ca", "Ca", "O", "O", "O", "O", "O", "O", "O", "O", "O", "O", "O", "O", "O", "O", "O", "O", "O", "O", "O", "O", "O", "O", "O", "O", "O", "O", "O", "O", "O", "O", "O", "O", "O", "O", "O", "O", "O", "O", "O", "In", "In", "In", "In", "In", "In", "In", "In", "In", "In", "Al", "Al", "Al", "La", "La", "La", "La", "La", "La", "La", "La", "La", "La", "La", "La", "La"], "cell": [[5.641, 0.0, 0.0], [0.0, 5.641, 0.0], [0.150858, -0.014206, 48.788873]], "positions": [[1.279452, 1.675942, 48.356013], [1.128593, 1.690148, 7.54097], [1.128593, 1.690148, 15.5148], [3.949093, 1.130352, 8.40669], [3.949093, 1.130352, 16.38052], [1.842766, 4.496442, 48.356013], [1.691907, 4.510648, 7.54097], [1.691907, 4.510648, 15.5148], [4.512407, 3.950852, 8.40669], [4.512407, 3.950852, 16.38052], [0.578822, 0.209228, 1.993457], [0.578822, 0.209228, 9.967287], [0.578822, 0.209228, 17.941117], [2.241678, 3.029728, 1.993457], [2.241678, 3.029728, 9.967287], [2.241678, 3.029728, 17.941117], [1.128593, 1.690148, 4.419775], [1.128593, 1.690148, 12.393605], [1.128593, 1.690148, 20.367435], [3.949093, 1.130352, 3.554055], [3.949093, 1.130352, 11.527885], [3.949093, 1.130352, 19.501715], [1.691907, 4.510648, 4.419775], [1.691907, 4.510648, 12.393605], [1.691907, 4.510648, 20.367435], [4.512407, 3.950852, 3.554055], [4.512407, 3.950852, 11.527885], [4.512407, 3.950852, 19.501715], [5.062178, 5.431772, 5.980372], [5.062178, 5.431772, 13.954202], [3.399322, 2.611272, 5.980372], [3.399322, 2.611272, 13.954202], [3.399322, 2.611272, 21.928032], [0.0, 0.0, 0.0], [5.641, 0.0, 7.97383], [5.641, 0.0, 15.94766], [2.8205, 2.8205, 7.97383], [2.8205, 2.8205, 15.94766], [5.641, 0.0, 3.986915], [5.641, 0.0, 11.960745], [5.641, 0.0, 19.934575], [2.8205, 2.8205, 3.986915], [2.8205, 2.8205, 11.960745], [2.8205, 2.8205, 19.934575], [2.877977, 5.387498, 1.993457], [2.877977, 5.387498, 9.967287], [2.877977, 5.387498, 17.941117], [5.583523, 2.566998, 1.993457], [5.583523, 2.566998, 9.967287], [5.583523, 2.566998, 17.941117], [2.763023, 0.253502, 5.980372], [2.763023, 0.253502, 13.954202], [0.057477, 3.074002, 5.980372], [0.057477, 3.074002, 13.954202], [5.698477, 3.074002, 21.928032], [1.113793, 1.720758, 23.491652], [1.160211, 1.716387, 31.756526], [1.206629, 1.712016, 40.0214], [3.925554, 1.101422, 24.468832], [3.971972, 1.097051, 32.733706], [4.01839, 1.09268, 40.99858], [3.91395, 1.102515, 0.474581], [1.738654, 4.537392, 23.51967], [1.785072, 4.533021, 31.784544], [1.83149, 4.52865, 40.049418], [4.550415, 3.918056, 24.496849], [4.596833, 3.913685, 32.761723], [4.643251, 3.909314, 41.026597], [4.538811, 3.919149, 0.502598], [0.564722, 0.157635, 26.081216], [0.61114, 0.153264, 34.34609], [0.657558, 0.148893, 42.610964], [2.313006, 2.967247, 26.214394], [2.359424, 2.962876, 34.479268], [2.405842, 2.958505, 42.744142], [1.339472, 1.69046, 28.513344], [1.38589, 1.686089, 36.778218], [1.432308, 1.681718, 45.043092], [3.965538, 1.280387, 27.728609], [4.011956, 1.276016, 35.993483], [4.058374, 1.271645, 44.258357], [1.745089, 4.354056, 28.524767], [1.791507, 4.349685, 36.789641], [1.837925, 4.345314, 45.054515], [4.371154, 3.943982, 27.740032], [4.417572, 3.939611, 36.004906], [4.46399, 3.93524, 44.26978], [5.099487, 5.481179, 21.907286], [5.145905, 5.476808, 30.17216], [5.192323, 5.472437, 38.437034], [5.238741, 5.468066, 46.701908], [3.39762, 2.667195, 30.038982], [3.444038, 2.662824, 38.303856], [3.490456, 2.658453, 46.56873], [5.652604, -0.001093, 23.994251], [5.699022, -0.005464, 32.259125], [5.74544, -0.009835, 40.523999], [2.832104, 2.819407, 23.994251], [2.878522, 2.815036, 32.259125], [2.92494, 2.810665, 40.523999], [2.8205, 2.8205, 0.0], [5.675813, -0.003279, 28.126688], [5.722231, -0.00765, 36.391562], [5.768649, -0.012021, 44.656436], [2.855313, 2.817221, 28.126688], [2.901731, 2.81285, 36.391562], [2.948149, 2.808479, 44.656436], [2.907792, 5.399607, 26.141541], [2.95421, 5.395236, 34.406415], [3.000628, 5.390865, 42.671289], [5.603009, 2.60849, 26.140118], [5.649427, 2.604119, 34.404992], [5.695845, 2.599748, 42.669866], [2.756417, 0.239207, 21.846961], [2.802835, 0.234836, 30.111835], [2.849253, 0.230465, 38.376709], [2.895671, 0.226094, 46.641583], [0.107617, 3.025953, 30.113258], [0.154035, 3.021582, 38.378132], [0.200453, 3.017211, 46.643006]]}, "structure_after_relaxing_A": {"symbols": ["O", "O", "O", "O", "O", "O", "O", "O", "O", "O", "O", "O", "O", "O", "O", "O", "O", "O", "O", "O", "O", "O", "O", "O", "O", "O", "O", "O", "O", "O", "O", "O", "O", "Hf", "Hf", "Hf", "Hf", "Hf", "Hf", "Hf", "Hf", "Hf", "Hf", "Hf", "Ca", "Ca", "Ca", "Ca", "Ca", "Ca", "Ca", "Ca", "Ca", "Ca", "Ca", "O", "O", "O", "O", "O", "O", "O", "O", "O", "O", "O", "O", "O", "O", "O", "O", "O", "O", "O", "O", "O", "O", "O", "O", "O", "O", "O", "O", "O", "O", "O", "O", "O", "O", "O", "O", "O", "O", "O", "In", "In", "In", "In", "In", "In", "In", "In", "In", "In", "Al", "Al", "Al", "La", "La", "La", "La", "La", "La", "La", "La", "La", "La", "La", "La", "La"], "cell": [[5.641, 0.0, 0.0], [0.0, 5.641, 0.0], [0.150858, -0.014206, 48.788873]], "positions": [[1.277142, 1.589922, 48.224953], [1.128593, 1.690148, 7.54097], [1.130105, 1.693834, 15.504948], [3.949093, 1.130352, 8.40669], [3.956544, 1.135944, 16.378286], [1.799596, 4.476583, 48.24771], [1.691907, 4.510648, 7.54097], [1.696104, 4.51452, 15.513993], [4.512407, 3.950852, 8.40669], [4.514246, 3.955468, 16.366002], [0.590896, 0.227252, 1.983875], [0.578822, 0.209228, 9.967287], [0.595762, 0.226869, 17.925646], [2.21004, 3.065929, 2.023643], [2.241678, 3.029728, 9.967287], [2.23496, 3.026799, 17.928862], [1.127301, 1.689978, 4.426683], [1.128593, 1.690148, 12.393605], [1.156796, 1.67723, 20.394775], [3.955201, 1.140806, 3.527793], [3.949093, 1.130352, 11.527885], [3.957316, 1.133663, 19.491296], [1.682136, 4.515324, 4.43274], [1.691907, 4.510648, 12.393605], [1.704014, 4.517638, 20.329732], [4.509047, 3.965902, 3.542573], [4.512407, 3.950852, 11.527885], [4.499125, 3.977797, 19.427465], [5.056402, 5.437966, 5.97878], [5.062178, 5.431772, 13.954202], [3.400447, 2.611499, 5.980781], [3.399322, 2.611272, 13.954202], [3.432399, 2.665691, 21.896271], [0.002263, -0.033947, 0.034201], [5.641, 0.0, 7.97383], [5.645049, 0.00323, 15.938046], [2.8205, 2.8205, 7.97383], [2.821908, 2.820804, 15.942286], [5.638097, 0.00602, 3.99536], [5.641, 0.0, 11.960745], [5.638728, -0.00139, 19.904716], [2.811147, 2.825332, 3.969821], [2.8205, 2.8205, 11.960745], [2.843725, 2.829605, 19.923148], [2.879639, 5.368194, 1.980614], [2.877977, 5.387498, 9.967287], [2.8846, 5.382538, 17.921675], [5.586893, 2.576944, 2.005669], [5.583523, 2.566998, 9.967287], [5.590189, 2.573706, 17.910139], [2.756351, 0.26028, 5.981036], [2.763023, 0.253502, 13.954202], [0.055894, 3.07551, 5.980918], [0.057477, 3.074002, 13.954202], [5.725416, 3.073803, 22.033324], [1.103181, 1.71406, 23.530142], [1.160211, 1.716387, 31.756526], [1.205118, 1.712426, 40.026202], [3.8718, 1.050851, 24.448935], [3.971972, 1.097051, 32.733706], [4.019079, 1.088464, 41.00403], [3.921556, 1.010359, 0.322412], [1.725005, 4.526754, 23.617348], [1.785072, 4.533021, 31.784544], [1.836037, 4.528738, 40.054299], [4.523988, 3.931071, 24.56868], [4.596833, 3.913685, 32.761723], [4.645969, 3.904405, 41.033797], [4.627035, 3.86872, 0.339737], [0.548166, 0.16381, 26.09957], [0.61114, 0.153264, 34.34609], [0.657138, 0.140212, 42.61342], [2.315437, 2.951587, 26.256328], [2.359424, 2.962876, 34.479268], [2.413912, 2.948543, 42.747801], [1.341332, 1.683949, 28.53429], [1.38589, 1.686089, 36.778218], [1.437591, 1.659102, 45.032911], [3.965347, 1.27755, 27.751362], [4.011956, 1.276016, 35.993483], [4.067303, 1.259838, 44.271103], [1.743353, 4.351065, 28.536366], [1.791507, 4.349685, 36.789641], [1.826896, 4.326824, 45.049939], [4.373889, 3.936446, 27.769052], [4.417572, 3.939611, 36.004906], [4.464155, 3.930097, 44.287071], [5.093784, 5.39666, 21.882874], [5.14355, 5.475612, 30.18264], [5.192323, 5.472437, 38.437034], [5.273635, 5.478549, 46.745557], [3.395327, 2.666594, 30.052914], [3.444038, 2.662824, 38.303856], [3.477188, 2.655578, 46.556953], [5.630188, -0.002675, 24.002191], [5.699022, -0.005464, 32.259125], [5.746169, -0.013422, 40.525768], [2.81887, 2.814016, 24.065448], [2.878522, 2.815036, 32.259125], [2.927731, 2.807509, 40.524515], [2.824367, 2.797201, -0.019102], [5.672421, -0.004547, 28.141148], [5.722231, -0.00765, 36.391562], [5.772452, -0.027051, 44.664868], [2.85796, 2.810872, 28.151046], [2.901731, 2.81285, 36.391562], [2.945152, 2.798078, 44.659393], [2.894858, 5.389362, 26.180827], [2.95421, 5.395236, 34.406415], [3.000384, 5.385932, 42.673959], [5.610348, 2.60882, 26.161194], [5.649427, 2.604119, 34.404992], [5.70025, 2.59208, 42.675552], [2.753868, 0.255859, 22.063541], [2.802442, 0.234001, 30.121544], [2.849253, 0.230465, 38.376709], [2.907217, 0.209995, 46.633201], [0.104562, 3.026109, 30.11932], [0.154035, 3.021582, 38.378132], [0.192945, 2.984429, 46.638994]]}}, "run_times": ["r²SCAN relaxation of a strained layer in the DFT code, 4 runs (20 atoms): 33 to 133 s each on 16 vCPUs (AMD EPYC, Intel Xeon).", "r²SCAN bands and permittivity of a strained layer in the DFT code, 2 runs (20 atoms): 68 to 146 s each on 16 vCPUs (AMD EPYC, Intel Xeon).", "r²SCAN, HSE06, dielectric-dependent hybrid and spin–orbit levels of a strained layer in the DFT code, 2 runs (20 atoms): 170 to 354 s each on 16 vCPUs (AMD EPYC, Intel Xeon).", "r²SCAN relaxation of the superlattice (120 atoms): 372 s on 16 vCPUs (AMD EPYC)."]}